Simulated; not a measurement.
{"formula": "TlSr4Fe2O9", "space_group": "Fmm2", "property": "electric field gradients and quadrupole couplings", "method": {"name": "r²SCAN+U (U = 2.5 eV on Fe)", "program": "dft", "known_error": "In our tests on 74 crystals, none a known magnet or with a U, 83 quadrupole couplings lay typically 10% from the measured ones, but small ones can be far off, and in four salts with nearly degenerate d orbitals Fe's Mössbauer splittings were mostly 1.6 to 3 times too large."}, "notes": ["The gradients are for atoms at rest. Vzz is the tensor's principal value of largest size. A coupling is the size of eQVzz/h, for the isotope's tabulated quadrupole moment Q (Stone, IAEA, INDC(NDS)-0833, 2021). A site's number counts its element's sites in the structure's order.", "Spin–orbit coupling is left out, which can move the gradients at and beside Tl. In our tests it moved some heavy elements' by next to nothing, and Bi's in Bi₂Se₃ by over half.", "We haven't compared a gradient at Tl with measurement, so the known error doesn't cover it.", "The gradients are those of the magnetic state, whose order, uneven filling of the orbitals or slight distortion can give a site a gradient or an asymmetry that the structure's symmetry forbids. Where it makes a site's atoms differ, the largest is given. An NQR line leaves out the hyperfine field of that order, which would split it.", "The remaining notes are on the crystal's structure and ground state.", "r²SCAN+U can choose the wrong magnetic order, or give one to a crystal that really has none."], "caution": "The crystal's structure or ground state is in some doubt; see the notes after the results.", "values": {"sites": {"Tl": {"Vzz_1e21_V_per_m2": -47.4, "asymmetry": 0.53}, "Sr1": {"Vzz_1e21_V_per_m2": -4.84, "asymmetry": 0.1, "isotope": "87Sr", "quadrupole_coupling_size_MHz": 35.7, "highest_NQR_line_MHz": 5.95}, "Sr2": {"Vzz_1e21_V_per_m2": -2.74, "asymmetry": 0.19, "isotope": "87Sr", "quadrupole_coupling_size_MHz": 20.2, "highest_NQR_line_MHz": 3.36}, "Fe": {"Vzz_1e21_V_per_m2": 3.08, "asymmetry": 0.08}, "O1": {"Vzz_1e21_V_per_m2": -8.38, "asymmetry": 0.21, "Vzz_axis": "along b (towards a neighbouring Sr)", "isotope": "17O", "quadrupole_coupling_size_MHz": 5.19, "highest_NQR_line_MHz": 1.54}, "O2": {"Vzz_1e21_V_per_m2": 14.0, "asymmetry": 0.01, "Vzz_axis": "along b (towards a neighbouring Tl)", "isotope": "17O", "quadrupole_coupling_size_MHz": 8.67, "highest_NQR_line_MHz": 2.6}, "O3": {"Vzz_1e21_V_per_m2": 3.3, "asymmetry": 0.03, "Vzz_axis": "along b (towards a neighbouring Fe)", "isotope": "17O", "quadrupole_coupling_size_MHz": 2.04, "highest_NQR_line_MHz": 0.613}, "O4": {"Vzz_1e21_V_per_m2": 9.73, "asymmetry": 0.28, "Vzz_axis": "towards a neighbouring Fe", "isotope": "17O", "quadrupole_coupling_size_MHz": 6.02, "highest_NQR_line_MHz": 1.78}}}, "structure": {"cell": {"a": 5.352, "b": 30.414, "c": 5.38}, "sites": [["Tl", "4a", 0, 0, 0], ["Sr", "8c", 0, 0.0818, 0.4713], ["Sr", "8c", 0, 0.2052, 0.4703], ["Fe", "8c", 0, 0.1483, 0.9703], ["O", "4a", 0, 0, 0.4333], ["O", "8c", 0, 0.0683, 0.9635], ["O", "8c", 0, 0.2127, 0.9701], ["O", "16e", 0.2497, 0.1428, 0.2204]], "relaxed_in": "r²SCAN+U (U = 2.5 eV on Fe)", "starting_structure": "a calculated one from the Materials Project"}, "ground_state": {"method": "r²SCAN+U", "program": "dft", "energy_above_hull_meV_per_atom": 1, "magnetic_order": "antiferromagnetic", "kind_of_order_is_decided_in_this_method": false}, "notes_on_the_results": {"notes": ["By Löwdin's projections, O1's p orbital along the axis of Vzz holds 1.78 electrons, and the two across it 1.58 each on average; O2's p orbital along the axis of Vzz holds 1.44 electrons, and the two across it 1.76 each on average; O4's p orbital along the axis of Vzz holds 1.55 electrons, and the two across it 1.75 each on average. These counts move charge from anions to cations, so they compare only between sites with like neighbours, and to about 0.03 electron. In our tests such counts followed large changes of a gradient, but not always those of about 10%.", "At Tl, Sr1, Sr2 and Fe, a coarser mesh of k-points may change the gradient by up to a quarter, or by 0.04 × 10²¹ V/m² where it is small.", "The remaining notes are on the crystal's structure and ground state.", "The magnetic order is undecided, since the lowest states are too close to rank with confidence.", "The electrons with a U may settle in several states, and this is the lowest that a search found in this cell.", "The crystal comes out as a metal with its U, which suits insulators: a U favours moments, and an order of charges or orbitals that would open a gap can be missed."]}, "run_times": {"this_property": ["r²SCAN+U single point with electric field gradients, 2 runs (16 atoms, spin-polarised): 67 s (392 k-points) and 3.4 min (960 k-points) on 16 vCPUs.", "r²SCAN+U single point (16 atoms, 480 k-points, spin-polarised): 3.0 min on 16 vCPUs (Intel Xeon).", "Together these used 2.0 vCPU-hours."]}}